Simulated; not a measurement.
{"formula": "Y2MgRh4As3", "space_group": "P-4m2", "property": "optical response and colour of a metal", "method": {"name": "r²SCAN", "program": "dft", "known_error": "In our tests on 21 metals, its reflectance near 633 nm missed the measured one by 4 percentage points in the median, but by 19 to 28 in copper, TiN and AuAl₂, and in an earlier test by 38 in VN."}, "notes": ["The spectrum is that of independent particles, without local fields or spin–orbit coupling. The free electrons' damping isn't calculated, but taken as 0.1 eV. The transitions between bands are smeared by 0.1 eV, and their lifetimes, which would smooth peaks and dips, are left out.", "A reflectance is a flat surface's at normal incidence, and the colour is that of its mirror reflection in daylight. They and ε are means over polarisations. The film is free-standing and has that mean ε, and the sunlight is AM1.5G. The sphere is far smaller than the wavelength, and a value for a range is a mean over photon energy.", "The lowest plasmon is taken as the first energy at which ε₁ rises through zero with an ε₂ under 2, or under 5 if that zero is sharp. The strongest peak of energy loss can lie far higher. Over 8 eV ε₁ often grazes zero, so the plasmon can be many eV wide, and another zero could have counted. Its energy hasn't been tested against measurement."], "values": {"unscreened_plasma_energy_of_free_electrons_eV": 3.2, "least_unscreened_plasma_energy_over_polarisations_eV": 3.13, "polarisation_of_plasmon_and_onset": "none, as they are those of the mean ε", "lowest_plasmon_eV": 18.04, "interband_onset_eV": null, "reflectance_percent": {"450 nm": 45, "550 nm": 46, "633 nm": 44, "650 nm": 44}, "permittivity_at_633_nm": {"ε1": 3.4, "ε2": 14}, "interband_ε2": {"0.5 eV": 54, "0.75 eV": 40, "1 eV": 33, "1.25 eV": 27, "1.5 eV": 18, "2 eV": 14, "3 eV": 13, "5 eV": 7.1}, "colour_CIELAB": {"L*": 73, "a*": -2, "b*": 0, "C*": 2}, "sunlight_absorbed_by_an_opaque_piece_percent": 47, "daylight_through_a_10_nm_film_percent": 30, "width_of_hyperbolic_range_eV": 0.0, "absorption_of_a_small_sphere_in_water_um2_per_um3": {"400 to 700 nm": 16, "700 to 1350 nm": 6.8}, "mean_interband_ε2_from_800_to_2500_nm": 33}, "structure": {"cell": {"a": 3.999, "c": 11.027}, "sites": [["Y", "2g", 0, 0.5, 0.2588], ["Mg", "1a", 0, 0, 0], ["Rh", "1c", 0.5, 0.5, 0.5], ["Rh", "1d", 0, 0, 0.5], ["Rh", "2g", 0, 0.5, 0.8462], ["As", "1b", 0.5, 0.5, 0], ["As", "2g", 0, 0.5, 0.6325]], "relaxed_in": "r²SCAN", "starting_structure": "a calculated one from the Alexandria database"}, "ground_state": {"method": "r²SCAN", "program": "dft", "energy_above_hull_meV_per_atom": 65, "magnetic_order": "none"}, "notes_on_the_results": {"notes": ["The free electrons' plasma energy is 3.20 eV (3.2 across c and 3.1 along c). The mean ε₁ first rises through zero at 1.73 eV, but with an ε₂ of 14 that is too damped to count as a plasmon. The lowest zero that is sharp, or has little loss, is the plasmon at 18.04 eV.", "The mean ε₂ of the transitions between bands is already over 1 at 0.3 eV, the lowest energy that is looked at, so no onset is given. A clear window, in which it stays under 1 just above the plasmon, is looked for only where the plasmon lies under 5 eV.", "The absorption of a small sphere of it in water has no strong, clear peak between 0.5 and 5 eV, but rises to 52 μm² per μm³ by 5 eV. The sphere's plasmon needs ε₁ near −3.5 and a small ε₂.", "From 3.02 eV to 4.22 eV, ε₁ is negative for one polarisation and positive for another, and that is the widest of several such stretches. But to count as hyperbolic it has to be larger in size than ε₂ in both, and no such range is 0.05 eV wide. Within that stretch it comes nearest at 3.72 eV, where ε is 2.6 + 9.0i across c and −2.5 + 9.4i along c."]}, "run_times": {"this_property": ["r²SCAN single point with independent-particle optics (10 atoms, 324 k-points, 162-point k-mesh for the optics, 158 bands, k·p interpolation between the k-points): 2.3 min on 4 vCPUs (AMD EPYC)."]}}